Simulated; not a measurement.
{"title": "A matched pair for the selective deposition of Mo: MoCl₅, with BuSH as the inhibitor, on Mo(110) and on ZrO₂", "precursor": "MoCl₅ [molybdenum pentachloride]", "inhibitor": "BuSH [butanethiol]", "co-reactant": "H₂ [hydrogen]", "series": ["Selective deposition: MoCl₅ [molybdenum pentachloride], after each inhibitor, on two surfaces. The first is bare Mo(110), and the second is hydroxylated monoclinic ZrO₂(-111), with 4.5 bridging OH per nm²", "Selective deposition: MoCl₅ [molybdenum pentachloride], after BuSH [butanethiol], on two surfaces. The first is bare Mo(110), and the second is each member in turn"], "method": "Plane-wave PAW DFT, on periodic slabs. Learned potentials quenched any glass and proposed the poses and paths, and r²SCAN+rVV10 refined the lowest, so it gives the structures, bond lengths and charges. The other functionals' energies are single points on those structures, with hybrids only where the slab has a gap. A lower pose or path may exist, and only a few sorts of first reaction were searched. On a layer those were up to three sorts at what is left of the surface, and one attack on the inhibitor.", "known_errors": "Such calculations failed our test of whether they predict a measured selectivity. A kinetic rule, which we fixed beforehand, turned their energies into a call of growth on one surface, on the other, or with no selectivity. It was right for 22 of 50 published cases (44%), where always saying “no selectivity” is right for 25. Of the 25 selective cases it got 6 and had 3 backwards, and it called 9 of the other 25 selective. Where all the functionals agreed it was right for 19 of 38. On 24 further cases it got 11, as does that same guess. This tests the slabs, the energies and that rule together, and says nothing of any one energy's accuracy. The simpler comparisons of rates that are given here weren't tested themselves, and neither they nor the methods' agreement should be read as a forecast of whether or where a film grows. Each surface is one small, ideal patch, which is taken to stay as it is. A rate is that of the most reactive site that was found, however scarce, so a face with few such sites can seem as reactive as one with many. Steps, grain boundaries, dirt, later reactions, the precursor's decomposition in the gas and the growth of nuclei are left out, so a ratio of first steps' rates isn't a film's selectivity. This method's transition states missed our check against measurements: r²SCAN+rVV10 put 18 of 19, mostly of small molecules on silicon and metals, lower against the gas than experiments do, and was off by 0.38 eV on average (76% of their mean size, or 3.7 decades in a rate at 250 °C), and rev-vdW-DF2 by 0.30 eV (59%). A second check judged r²SCAN+rVV10's mean errors by pass marks that we fixed beforehand. Its measurements are mostly of small molecules, and its desorptions mostly of weakly bound ones, near 200 K. The 55 free-energy barriers to desorption from metals were 22% off, mostly too high, which passes, but is no better than guessing one value for all (rev-vdW-DF2 was 30% off, mostly too low, and misses). Without Au and Ag r²SCAN+rVV10's error is 32%, which would miss. The 31 on bare oxides and graphite were 18% off, which passes (rev-vdW-DF2 was 29% off, and misses). The 20 prefactors of desorption were 1.5 decades off, mostly too high, which only just passes, but is no better than guessing one value for all. The 16 free-energy barriers to a first reaction on metals were 26% off, mostly too low, which misses (rev-vdW-DF2 was 26% off, mostly too low, and misses). The 14 free-energy barriers to a layer's decomposition on metals were 51% off, mostly too high, which misses, and is no better than guessing one value for all (rev-vdW-DF2 was 50% off, and misses). The worst was four times too high, in a perfect layer that left its fragments no free site, and 3 more layers gave no value. The 10 chances that a precursor reacts at a collision were 4.2 decades off, too high in 8, which misses, and is no better than guessing one value for all (rev-vdW-DF2 was 4.0 decades off, too high in 8, and misses). About half of those references are our estimates from the dose that saturates a face, whereas the calculation is for its best site. The 12 chances that H₂ or CH₄ reacts at a collision with a metal were 1.6 decades off, too high in 12, which passes (rev-vdW-DF2 was 1.0 decades off, too high in 10, and passes). The 43 full layers' densities were 27% off, which misses. On metals the outcome was right for 42 of 43 molecules that react on heating, and 18 of 27 that leave whole, which misses. Another 5 of its slowest cases hadn't ended. No rate was checked for a precursor of Mo, Ru or Hf, on a native oxide, or for any precursor on a layer.", "definitions": "Energies are electronic ones, in eV, with no zero-point term. A binding energy, a top and a reaction energy count from the surface and the molecule apart, and are negative where they lie lower. A reaction's top is its highest saddle, or what stands in for one, and its products may lie higher still. Its barrier is that top above the whole molecule's bound state, as it's given. No barrier was searched between that state and the gas or a path's start, so the desorption barrier is taken as the binding's size. A reaction's values are those of the site where its path was followed, and its product may lie lower at another. A table of the fastest reaction's rates takes each method's own fastest at each temperature. But on a layer each reaction's way in from the gas was followed too, and gives the top where it's the harder step. A layer's loss counts from the intact layer, with any co-reactant apart. It's that of one of the better-held molecules, so a weaker one may go sooner, and the last ones later. A method that has no value for it is given r²SCAN+rVV10's in the fates. Those and the uptakes are a freshly dosed layer's, before any co-reactant. A star marks what is bound to the surface, and ·H a molecule or ligand that has taken up a hydrogen.", "rates": {"about": "Rates are by transition-state theory, from each named method's energies on r²SCAN+rVV10's structures, with a value for each temperature. The spread is the range of the methods' logarithms. rev-vdW-DF2 and optB88-vdW are close kin, so their agreement shows little. Gases are ideal, with their translation, rigid rotation, symmetry number and spin. Calculated vibrations are r²SCAN+rVV10's harmonic ones, of the whole molecule and of the surface's light atoms that it engages. A small imaginary one counts as real, and any under 50 cm⁻¹ is raised to that. Vibrations from the clean face are r²SCAN+rVV10's harmonic ones for the same sort of state without the inhibitor, so they leave out any entropy that crowding takes. Estimated vibrations come from a rule of ours, which turns a gas's rigid motions into soft vibrations and is fitted to calculated ones, so their prefactors are only typical ones. On 919 calculated states, most of them outside that fit, it misses the free energy's thermal part by 12% on average (about 13-fold in a rate at 280 °C), and by far more with bulky ligands, so it's shifted to match a like calculated state where there is one. Every site is taken to cover 0.2 nm², to match the calculated one, to ignore its neighbours and to trap each molecule that strikes it while it's empty. Desorption follows from that by detailed balance. “At once” marks a constant over kT/h, about 10¹³ s⁻¹, where this theory fails and no spread is given. A reaction's rate is how fast an unreacted site is converted for good, if that were its only reaction. A product can fall back until its by-product leaves, or until a further step uses it up, which is assumed to take a second. Only the time that a site spends unreacted is counted, unless a reaction's note says otherwise, so a rate can exceed that step's. A reaction with no barrier, whose product lies below the bound molecule, is taken straight from the gas, with no wait as that molecule, so its rate is an upper limit. A layer's group that leaves as a molecule counts as lost only once it's in the gas. An H atom that splits off an arriving molecule on a metal is assumed not to return. The rate includes the wait for a molecule, so it can't exceed the collisions, and methods that all reach that limit may still differ on the barrier. Tunnelling, other conformers and a weakly bound molecule's free gliding are left out, so the spread isn't the whole error. These are single steps on an ideal face, and not rates of growth.", "celsius": [250, 400, 550], "pressures_Pa": {"precursor": 10, "inhibitor": 100, "co-reactant": 100}}, "surfaces": {"Mo(110)": {"is": "bare Mo(110)", "work_function_eV": {"r²SCAN+rVV10": 4.74}}, "ZrO₂": {"is": "hydroxylated monoclinic ZrO₂(-111), with 4.5 bridging OH per nm²", "note": "Every OH bridges two Zr, whereas half of those on the like face of HfO₂ are terminal, so the two differ in their sites as well as their cation.", "slab's_band_edges_from_the_vacuum_eV": {"r²SCAN+rVV10": {"highest_filled": -6.52, "lowest_empty": -2.09}, "HSE06-D3(BJ)": {"highest_filled": -7.22, "lowest_empty": -1.67}}}}, "precursor_on_the_clean_surfaces": {"Mo(110)": {"cell": "1.12 nm², 64 atoms before the gas, 3×3 k-points and 510 eV", "doubts": ["Some of these results are doubtful; see the notes after them."], "whole_molecule": {"held_by": "4 bonds between its Mo and the face's Mo and 8 bonds between its Cl and the face's Mo", "shortest_distances_Å": {"its Mo to the face's Mo": 2.58, "its Cl to the face's Mo": 2.41}, "its_most_stretched_bond": "Mo–Cl, by 16%", "bader_charge_of_the_bound_molecule_e": -1.8, "binding_energy_eV": {"r²SCAN+rVV10": -6.78, "rev-vdW-DF2": -6.31, "optB88-vdW": -6.23, "spread": "0.55 eV (8%)"}, "vibrations": "calculated", "desorption": {"log10_prefactor_per_second_at_400_C": 17.4, "log10_rate_constant_per_second": {"r²SCAN+rVV10": [-46.6, -32.3, -23.3], "rev-vdW-DF2": [-42.0, -28.8, -20.4], "optB88-vdW": [-41.3, -28.2, -19.9], "spread": [5.3, 4.1, 3.4]}}}, "fastest_reaction_by_r²SCAN+rVV10_at_400_C": {"equation": "MoCl₅ → MoCl₄* + Cl*", "doubts": ["Some of these results are doubtful; see the notes after them."], "sort": "scission of its Mo–Cl bond", "bader_charge_of_the_gas's_atoms_at_its_end_e": -2.19, "reaction_energy_eV": {"r²SCAN+rVV10": -7.56, "rev-vdW-DF2": -6.98, "optB88-vdW": -6.85, "spread": "0.71 eV (9%)"}, "vibrations": "calculated", "notes_on_the_results": {"doubts": ["No barrier was found on the path to its product, so its rate is an upper limit."]}}, "notes_on_the_results": {"doubts": ["The search for poses also met a reacted state (MoCl₅ → MoCl₃* + Cl* + Cl*) at about -7.7 eV in r²SCAN+rVV10, below the bound molecule and every product on the surface that is given. No path to it is given, so the molecule may be held more firmly than these values and rates suggest."]}}, "ZrO₂": {"cell": "1.33 nm², 126 atoms before the gas, 1×1 k-points and 540 eV", "doubts": ["Some of these results are doubtful; see the notes after them."], "whole_molecule": {"held_by": "1 bond between its Mo and the face's O, 3 bonds between its Cl and the face's Zr and 3 hydrogen bonds between its Cl and the face's H", "shortest_distances_Å": {"its Mo to the face's O": 1.73, "its Cl to the face's Zr": 2.79, "its Cl to the face's H": 2.28}, "its_most_stretched_bond": "Mo–Cl, by 15%", "bader_charge_of_the_bound_molecule_e": -0.65, "binding_energy_eV": {"r²SCAN+rVV10": -3.32, "rev-vdW-DF2": -2.8, "optB88-vdW": -3.0, "HSE06-D3(BJ)": -3.8, "ωB97M-V": -3.63, "spread": "1.00 eV (30%)"}, "vibrations": "calculated", "desorption": {"log10_prefactor_per_second_at_400_C": 17.6, "log10_rate_constant_per_second": {"r²SCAN+rVV10": [-13.1, -6.2, -1.9], "rev-vdW-DF2": [-8.0, -2.3, 1.3], "optB88-vdW": [-10.0, -3.8, 0.1], "HSE06-D3(BJ)": [-17.7, -9.8, -4.8], "ωB97M-V": [-16.1, -8.5, -3.8], "spread": [9.7, 7.5, 6.1]}}}, "fastest_reaction_by_r²SCAN+rVV10_at_400_C": {"equation": "MoCl₅ → MoCl₄* + Cl*, with one of the face's O pulled off it and onto the Mo in the product's settled form", "doubts": ["Some of these results are doubtful; see the notes after them."], "sort": "scission of its Mo–Cl bond", "lengths_at_its_top_Å": {"Mo–Cl, parting": 3.56, "Mo–O, forming": 1.71, "Cl–Zr, forming": 2.54}, "bader_charge_of_the_gas's_atoms_at_its_end_e": -0.82, "reaction_energy_eV": {"r²SCAN+rVV10": -3.86, "rev-vdW-DF2": -3.26, "optB88-vdW": -3.47, "HSE06-D3(BJ)": -4.39}, "vibrations": "calculated and estimated", "log10_prefactor_per_second_at_400_C": 13.2, "notes_on_the_results": {"doubts": ["Its top has no imaginary vibration among the atoms that were moved, so it's very flat, or needs more of the face to move.", "Its saddle is very loose, or another motion's.", "Its reaction energy is that of a lower form of the product, to which no way was calculated."]}}, "other_reactions": [{"equation": "O–H* + MoCl₅ → O–MoCl₄* + HCl", "r²SCAN+rVV10": {"reaction_energy_with_the_by_product_in_the_gas_eV": -2.68}, "notes_on_the_results": {"doubts": ["A path with a saddle 1.12 eV lower was passed over, for its poorer product or its other stages."]}}], "notes_on_the_results": {"doubts": ["The face has rearranged under the bound molecule, in that 1 of its Zr–O and 1 of its O–H bonds parted. The binding includes that, and no barrier to it was searched for.", "D3's coefficients for Mo switch near these structures, by a step of about 0.11 eV for each such atom, so HSE06-D3(BJ)'s values are less sure."]}}}, "inhibitor_on_the_clean_surfaces": {"Mo(110)": {"cell": "1.12 nm², 64 atoms before the gas, 3×3 k-points and 510 eV", "whole_molecule": {"held_by": "2 bonds between its S and the face's Mo", "shortest_distances_Å": {"its S to the face's Mo": 2.42}, "bader_charge_of_the_bound_molecule_e": -0.24, "binding_energy_eV": {"r²SCAN+rVV10": -2.05, "rev-vdW-DF2": -1.85, "optB88-vdW": -1.84, "spread": "0.21 eV (10%)"}, "vibrations": "calculated", "desorption": {"log10_prefactor_per_second_at_400_C": 17.8, "log10_rate_constant_per_second": {"r²SCAN+rVV10": [-0.9, 3.3, 5.9], "rev-vdW-DF2": [1.0, 4.8, 7.1], "optB88-vdW": [1.1, 4.9, 7.2], "spread": [2.0, 1.6, 1.3]}}}, "fastest_reaction_by_r²SCAN+rVV10_at_400_C": {"equation": "BuSH → C₄H₉S* + H*", "sort": "a reaction in which its S–H bond parts", "lengths_at_its_top_Å": {"S–H, parting": 1.41}, "bader_charge_of_the_gas's_atoms_at_its_end_e": -1.1, "reaction_energy_eV": {"r²SCAN+rVV10": -3.77, "rev-vdW-DF2": -3.44, "optB88-vdW": -3.4, "spread": "0.37 eV (10%)"}, "vibrations": "calculated and estimated", "log10_prefactor_per_second_at_400_C": 12.4}, "other_reactions": [{"equation": "BuSH → SBu* + H*, by S–H scission", "r²SCAN+rVV10": {"reaction_energy_eV": -3.78}}, {"equation": "BuSH → C₄H₉S* + H*, by C–H scission", "r²SCAN+rVV10": {"reaction_energy_eV": -2.39}}]}, "ZrO₂": {"cell": "1.33 nm², 126 atoms before the gas, 1×1 k-points and 540 eV", "doubts": ["Some of these results are doubtful; see the notes after them."], "whole_molecule": {"held_by": "1 bond between its S and the face's Zr and 1 hydrogen bond between its H and the face's O", "shortest_distances_Å": {"its S to the face's Zr": 2.84, "its H to the face's O": 1.76}, "its_most_stretched_bond": "S–H, by 3%", "bader_charge_of_the_bound_molecule_e": 0.04, "binding_energy_eV": {"r²SCAN+rVV10": -1.14, "rev-vdW-DF2": -1.01, "optB88-vdW": -1.18, "HSE06-D3(BJ)": -1.36, "ωB97M-V": -1.11, "spread": "0.35 eV (31%)"}, "vibrations": "calculated", "desorption": {"log10_prefactor_per_second_at_400_C": 17.5, "log10_rate_constant_per_second": {"r²SCAN+rVV10": [7.6, 9.9, 11.2], "rev-vdW-DF2": [8.9, 10.9, 12.1], "optB88-vdW": [7.3, 9.6, 11.0], "HSE06-D3(BJ)": [5.5, 8.2, 9.9], "ωB97M-V": [8.0, 10.1, 11.5], "spread": [3.4, 2.7, 2.2]}}}, "fastest_reaction_by_r²SCAN+rVV10_at_400_C": {"equation": "OH* + BuSH → SBu* + H₂O", "sort": "condensation of its S–H with the face's O–H group", "reaction_energy_with_the_by_product_in_the_gas_eV": {"r²SCAN+rVV10": -0.15, "rev-vdW-DF2": -0.1, "optB88-vdW": -0.18, "HSE06-D3(BJ)": -0.51, "ωB97M-V": -0.18, "spread": "0.41 eV (273%)"}, "the_same_with_the_product_settled_to_a_lower_form_which_the_rates_do_not_use_eV": {"r²SCAN+rVV10": -0.37, "rev-vdW-DF2": -0.31, "optB88-vdW": -0.4, "HSE06-D3(BJ)": -0.7, "ωB97M-V": -0.41, "spread": "0.39 eV (105%)"}, "desorption_barrier_of_the_by_product_eV": {"r²SCAN+rVV10": 1.13, "rev-vdW-DF2": 1.0, "optB88-vdW": 1.06, "HSE06-D3(BJ)": 1.04, "ωB97M-V": 1.07, "spread": "0.13 eV (12%)"}, "vibrations": "calculated", "notes_on_the_results": {"doubts": ["No barrier was found on the path to its product."]}}, "other_reactions": [{"equation": "BuSH → SBu* + H*, by S–H scission", "doubts": ["Some of these results are doubtful; see the notes after them."], "r²SCAN+rVV10": {"reaction_energy_eV": -1.33}, "notes_on_the_results": {"doubts": ["At 400 °C its product mostly falls back.", "Its reaction energy is that of a lower form of the product, to which no way was calculated."]}}], "notes_on_the_results": {"doubts": ["The face has rearranged under the bound molecule, in that 1 of its Zr–O bonds parted. The binding includes that, and no barrier to it was searched for."]}}}, "inhibitor_layers": {"Mo(110)": {"form": "a layer of C₄H₉S from BuSH, held by S–Mo bonds (BuSH → C₄H₉S* + ½ H₂)", "molecules_in_the_cell": 9, "molecules_per_nm2": 5.9, "height_Å": 7.8, "bonds_to_the_face": {"S–Mo": {"for_each_molecule": 3.0, "mean_Å": 2.52}}, "share_of_the_face_hidden_from_above": 1.0, "widest_opening_from_above_Å": 0.0, "widest_opening_with_one_missing_Å": 0.5, "energy_of_adding_the_first_eV": {"r²SCAN+rVV10": -3.02, "rev-vdW-DF2": -2.81, "optB88-vdW": -2.8, "spread": "0.22 eV (7%)"}, "loss_by_heat": {"equation": "C₄H₉S* → C₄H₉* + S*", "doubts": ["Some of these results are doubtful; see the notes after them."], "reaction_energy_eV": {"r²SCAN+rVV10": -0.21, "rev-vdW-DF2": -0.24, "optB88-vdW": -0.14, "spread": "0.10 eV (48%)"}, "vibrations": "calculated and estimated", "notes_on_the_results": {"doubts": ["By r²SCAN+rVV10 at 400 °C its product mostly falls back, so its rate of crossing is an upper limit on its decomposing by this path.", "In C₄H₉S* → C₄H₉* + S* nothing was followed to the gas. Its products were reached by no joined path, and may still lie far above their lowest places. So the molecule may decompose nearly as fast as it crosses that top.", "Its reaction energy is that of a lower form of the product, to which no way was calculated.", "The layer is crowded, in that its weakest molecule gains 0.7 eV less than a lone one in r²SCAN+rVV10. Any one molecule's loss can relieve that, so a fast loss may only thin the layer."]}}, "loss_by_H₂": {"equation": "C₄H₉S* + H₂ → BuSH + H*", "doubts": ["Some of these results are doubtful; see the notes after them."], "reaction_energy_with_the_by_product_in_the_gas_eV": {"r²SCAN+rVV10": 1.88, "rev-vdW-DF2": 1.78, "optB88-vdW": 2.0, "spread": "0.22 eV (12%)"}, "vibrations": "calculated", "log10_rate_per_molecule_per_second": {"r²SCAN+rVV10": [-10.2, -2.1], "rev-vdW-DF2": [-7.8, -3.8, -1.6], "optB88-vdW": [-9.7, -5.4, -2.9]}, "notes_on_the_results": {"doubts": ["Its saddle is that of one stage of the reaction, and wasn't joined to the reactants and the product, so a higher one may lie on the way.", "The saddle relaxes back to a split H₂, whose energy is known only in r²SCAN+rVV10. The other methods' rates shift that by their median difference in 35 like losses on this face.", "This is of H₂'s binding. No bound state of the whole molecule was found.", "The layer is crowded, in that its weakest molecule gains 0.7 eV less than a lone one in r²SCAN+rVV10. Any one molecule's loss can relieve that, so a fast loss may only thin the layer."]}}}, "ZrO₂": {"form": "a layer of C₄H₉S from BuSH, held by S–Zr bonds, in place of some of the face's OH (BuSH + OH* → C₄H₉S* + H₂O)", "height_Å": 4.5, "bonds_to_the_face": {"S–Zr": {"for_each_molecule": 1.8, "mean_Å": 2.69}}, "share_of_the_face_hidden_from_above": 0.85, "widest_opening_from_above_Å": 2.2, "widest_opening_with_one_missing_Å": 3.6, "face's_protons_left_in_the_cell": {"O–H": 2}, "energy_of_adding_the_first_eV": {"r²SCAN+rVV10": -0.37, "rev-vdW-DF2": -0.32, "optB88-vdW": -0.41, "HSE06-D3(BJ)": -0.7, "ωB97M-V": -0.4, "spread": "0.38 eV (103%)"}, "loss_by_heat": {"equation": "C₄H₉S* + H* → BuSH", "doubts": ["Some of these results are doubtful; see the notes after them."], "note": "In r²SCAN+rVV10 its top is crossed far faster than this, and the rate is set by the escape of what leaves.", "reaction_energy_with_the_by_product_adsorbed_eV": {"r²SCAN+rVV10": 0.92, "rev-vdW-DF2": 0.84, "optB88-vdW": 0.81, "HSE06-D3(BJ)": 1.05, "ωB97M-V": 1.01, "spread": "0.24 eV (26%)"}, "reaction_energy_with_the_by_product_in_the_gas_eV": {"r²SCAN+rVV10": 2.0, "rev-vdW-DF2": 1.76, "optB88-vdW": 1.96, "HSE06-D3(BJ)": 2.24, "ωB97M-V": 2.14, "spread": "0.48 eV (24%)"}, "vibrations": "calculated", "notes_on_the_results": {"doubts": ["The step C₄H₉S* + H* → BuSH uses up a cell's 2 remaining acidic H, so by itself it can take at most 2 of its 4 molecules, and only thins the layer.", "The layer is crowded, in that its weakest molecule gains 0.4 eV less than a lone one in r²SCAN+rVV10. Any one molecule's loss can relieve that, so a fast loss may only thin the layer."]}}, "loss_by_H₂": {"equation": "C₄H₉S* + H₂ → BuSH + H*", "doubts": ["Some of these results are doubtful; see the notes after them."], "note": "In r²SCAN+rVV10 its top is crossed far faster than this, and the rate is set by the escape of what leaves.", "reaction_energy_with_the_by_product_adsorbed_eV": {"r²SCAN+rVV10": 0.74, "rev-vdW-DF2": 0.76, "optB88-vdW": 0.73, "HSE06-D3(BJ)": 0.74, "ωB97M-V": 0.63, "spread": "0.13 eV (18%)"}, "reaction_energy_with_the_by_product_in_the_gas_eV": {"r²SCAN+rVV10": 1.93, "rev-vdW-DF2": 1.86, "optB88-vdW": 2.05, "HSE06-D3(BJ)": 2.06, "ωB97M-V": 1.92, "spread": "0.20 eV (10%)"}, "vibrations": "calculated", "log10_rate_per_molecule_per_second": {"r²SCAN+rVV10": [-9.0, -5.0, -2.6], "rev-vdW-DF2": [-8.4, -4.5, -2.2], "optB88-vdW": [-10.2, -6.0, -3.3], "HSE06-D3(BJ)": [-10.3, -6.0, -3.4], "ωB97M-V": [-8.9, -5.0, -2.5], "spread": [1.9, 1.5, 1.2]}, "notes_on_the_results": {"doubts": ["A stretch of its way has no located saddle, and a higher one may lie there.", "Bonds changed as its surface was relaxed, so that may differ from its description.", "The layer is crowded, in that its weakest molecule gains 0.4 eV less than a lone one in r²SCAN+rVV10. Any one molecule's loss can relieve that, so a fast loss may only thin the layer."]}}}}, "precursor_on_a_full_layer": {"Mo(110)": {"note": "These take the layer as given, though r²SCAN+rVV10 doesn't show it to stay at 250 or 400 or 550 °C.", "cell": "1.54 nm², with 214 atoms in the slab and its layer, 2×2 k-points and a cutoff of 510 eV", "doubts": ["Some of these results are doubtful; see the notes after them."], "whole_molecule": {"held_by": "the charge that it has traded with the surface, with no bond or hydrogen bond, going by distances", "shortest_distances_Å": {"its Mo to an inhibitor's H": 2.75}, "height_of_its_Mo_above_the_undisturbed_layer's_highest_heavy_atom_Å": 2.9, "bader_charge_of_the_bound_molecule_e": -0.74, "binding_energy_eV": {"r²SCAN+rVV10": -1.75, "rev-vdW-DF2": -1.33, "optB88-vdW": -1.53, "spread": "0.42 eV (24%)"}, "vibrations": "estimated", "desorption": {"log10_prefactor_per_second_at_400_C": 16.8, "log10_rate_constant_per_second": {"r²SCAN+rVV10": [1.4, 4.8, 7.0], "rev-vdW-DF2": [5.4, 8.0, 9.6], "optB88-vdW": [3.5, 6.5, 8.4], "spread": [4.0, 3.2, 2.6]}}}, "notes_on_the_results": {"doubts": ["The whole precursor binds more strongly once it has entered between the inhibitors, which is listed as a reaction.", "The bound precursor is partly or wholly an ion, with no bond to the face or the layer. Such ions repel, so this binding holds only for about one to a cell, and doesn't show that they would fill the sites. No hybrid checked that transfer of charge, which semilocal functionals tend to overstate."]}}, "ZrO₂": {"note": "These take the layer as given, though r²SCAN+rVV10 doesn't show it to stay at 250 or 400 or 550 °C.", "cell": "1.33 nm², with 174 atoms in the slab and its layer, 1×1 k-points and a cutoff of 540 eV", "not_searched": ["The products of scission of its Mo–Cl bond didn't keep their bonds as DFT relaxed them."], "whole_molecule": {"held_by": "bonding of its Mo to an inhibitor's S and bonding of its Cl to the face's Zr", "shortest_distances_Å": {"its Cl to the face's Zr": 2.73, "its Mo to an inhibitor's S": 2.34}, "height_of_its_Mo_above_the_undisturbed_layer's_highest_heavy_atom_Å": -2.3, "bader_charge_of_the_bound_molecule_e": -0.55, "binding_energy_eV": {"r²SCAN+rVV10": -2.35, "rev-vdW-DF2": -2.1, "optB88-vdW": -2.39, "HSE06-D3(BJ)": -2.66, "spread": "0.56 eV (24%)"}, "vibrations": "estimated", "desorption": {"log10_prefactor_per_second_at_400_C": 17.6, "log10_rate_constant_per_second": {"r²SCAN+rVV10": [-3.8, 1.0, 4.0], "rev-vdW-DF2": [-1.3, 2.9, 5.6], "optB88-vdW": [-4.2, 0.7, 3.7], "HSE06-D3(BJ)": [-6.8, -1.3, 2.1], "spread": [5.5, 4.2, 3.5]}}}, "fastest_reaction_by_r²SCAN+rVV10_at_400_C": {"doubts": ["Some of these results are doubtful; see the notes after them."], "sort": "an attack at the S that anchors the inhibitor, with a ligand going to the face's Zr", "reaction_energy_with_the_by_product_in_the_gas_eV": {"r²SCAN+rVV10": -0.62, "rev-vdW-DF2": -0.59, "optB88-vdW": -0.47, "HSE06-D3(BJ)": -0.54, "spread": "0.15 eV (24%)"}, "vibrations": "estimated", "notes_on_the_results": {"doubts": ["Its energy rises all the way to its products, with no transition state.", "The surface without what leaves was built afresh from the undisturbed layer, which gave a lower form than the search's own. No path to that form was searched.", "In that form its ligand is on a like atom near the one that its path reached."]}}}}, "precursor_on_a_layer_with_one_molecule_missing": {"Mo(110)": {"note": "These take the layer as given, though r²SCAN+rVV10 doesn't show it to stay at 250 or 400 or 550 °C.", "cell": "1.54 nm², with 200 atoms in the slab and its layer, 2×2 k-points and a cutoff of 510 eV", "doubts": ["Some of these results are doubtful; see the notes after them."], "not_searched": ["The products of scission of its Mo–Cl bond didn't keep their bonds as DFT relaxed them."], "whole_molecule": {"held_by": "the charge that it has traded with the surface, with no bond or hydrogen bond, going by distances", "shortest_distances_Å": {"its Cl to an inhibitor's H": 2.59}, "height_of_its_Mo_above_the_undisturbed_layer's_highest_heavy_atom_Å": 1.5, "bader_charge_of_the_bound_molecule_e": -0.89, "binding_energy_eV": {"r²SCAN+rVV10": -2.23, "rev-vdW-DF2": -1.7, "optB88-vdW": -1.92, "spread": "0.53 eV (24%)"}, "vibrations": "estimated", "desorption": {"log10_prefactor_per_second_at_400_C": 16.8, "log10_rate_constant_per_second": {"r²SCAN+rVV10": [-3.3, 1.2, 4.1], "rev-vdW-DF2": [1.8, 5.2, 7.3], "optB88-vdW": [-0.2, 3.6, 6.0], "spread": [5.1, 4.0, 3.2]}}}, "fastest_reaction_by_r²SCAN+rVV10_at_400_C": {"doubts": ["Some of these results are doubtful; see the notes after them."], "sort": "an attack at the S that anchors the inhibitor, with a ligand going to the face's Mo", "reaction_energy_eV": {"r²SCAN+rVV10": -4.33, "rev-vdW-DF2": -4.27, "optB88-vdW": -4.29, "spread": "0.06 eV (1%)"}, "vibrations": "estimated", "log10_prefactor_per_second_at_400_C": 12.2, "notes_on_the_results": {"doubts": ["A constrained structure stands in for its transition state, so its rate is rough.", "Its top is a structure with the whole precursor held where its way in between the inhibitors was hardest in the learned potential. That top, and so the barrier, are those of getting in between the inhibitors, and not of the change in bonds.", "The surface without what leaves was built afresh from the undisturbed layer, which gave a lower form than the search's own. No path to that form was searched.", "Other bonds changed too, or an inhibitor was pushed up, and the energies include that."]}}, "notes_on_the_results": {"doubts": ["The whole precursor binds more strongly once it has entered between the inhibitors, which is listed as a reaction.", "The bound precursor is partly or wholly an ion, with no bond to the face or the layer. Such ions repel, so this binding holds only for about one to a cell, and doesn't show that they would fill the sites. No hybrid checked that transfer of charge, which semilocal functionals tend to overstate."]}}, "ZrO₂": {"note": "These take the layer as given, though r²SCAN+rVV10 doesn't show it to stay at 250 or 400 or 550 °C.", "cell": "1.33 nm², with 162 atoms in the slab and its layer, 1×1 k-points and a cutoff of 540 eV", "whole_molecule": {"held_by": "bonding of its Mo to an inhibitor's S, bonding of its Cl to the face's Zr and hydrogen bonding of its Cl to the face's H", "shortest_distances_Å": {"its Cl to the face's Zr": 2.78, "its Mo to an inhibitor's S": 2.36}, "height_of_its_Mo_above_the_undisturbed_layer's_highest_heavy_atom_Å": -1.6, "bader_charge_of_the_bound_molecule_e": -0.49, "binding_energy_eV": {"r²SCAN+rVV10": -2.29, "rev-vdW-DF2": -2.05, "optB88-vdW": -2.31, "HSE06-D3(BJ)": -2.58, "spread": "0.53 eV (23%)"}, "vibrations": "estimated", "desorption": {"log10_prefactor_per_second_at_400_C": 17.6, "log10_rate_constant_per_second": {"r²SCAN+rVV10": [-3.2, 1.4], "rev-vdW-DF2": [-0.8, 3.3, 5.9], "optB88-vdW": [-3.3, 1.3], "HSE06-D3(BJ)": [-5.9, -0.7, 2.6]}}}, "fastest_reaction_by_r²SCAN+rVV10_at_400_C": {"equation": "[C₄H₉S]* + MoCl₅ → Cl* + [C₄H₉S]MoCl₄, where the inhibitor's group is in square brackets", "doubts": ["Some of these results are doubtful; see the notes after them."], "sort": "an attack at the S that anchors the inhibitor, with a ligand going to the face's Zr", "reaction_energy_with_the_by_product_in_the_gas_eV": {"r²SCAN+rVV10": -0.73, "rev-vdW-DF2": -0.69, "optB88-vdW": -0.57, "HSE06-D3(BJ)": -0.61, "spread": "0.16 eV (22%)"}, "vibrations": "estimated", "notes_on_the_results": {"doubts": ["Its energy rises all the way to its products, with no transition state.", "The surface without what leaves was built afresh from the undisturbed layer, which gave a lower form than the search's own. No path to that form was searched."]}}}}, "comparison": {"about": "These are calculated steps on ideal slabs, and no forecast of whether or where a film grows, even where the methods agree. A rule that we built on such steps called 22 of 50 published cases of selective deposition rightly (44%), where always saying “no selectivity” gets 25. What follows comes from the same states as the rates above. The precursor's uptake is how often an empty site gains it for at least a second. Where the bound molecule stays that long, every collision is assumed to count, less any that a calculated saddle before that state turns back. Otherwise it's the collisions times the chance of its likeliest reaction that leaves its central atom there. It has a range where a product can fall back or carry that atom off, or where the whole molecule, if it ignored its neighbours, would fill most sites but leaves within a second, as the further step that uses that state up takes a second or no time. Where r²SCAN+rVV10 has a by-product leave within that second, its calculated exit is the further step, and gives no range. By our own criterion the inhibitor stays where a lone molecule takes the layer's form within 100 s at 100 Pa, and then can't return to the gas within a second. A form that loses an H to a metal, or an acidic one to a bare metallic nitride's N or a metal's adsorbed O (whose hop to the metal is assumed), stays instead unless it's over 0.2 eV uphill in free energy, with that H adsorbed or gone as H₂ at 0.1 Pa, and always where we lack the H's energy. The layer is then taken to be complete, unless heat removes one of its molecules, or takes one over the top of a scission on a metal (other than a β hydrogen's), within a second, which may only thin it, and the precursor then has no rate. Nor has it where a form that wouldn't last crosses such a top, or loses one of two fragments other than H, sooner than it returns to the gas. Otherwise, where no form stays the surface is taken to be clean, though a few molecules may still break there, and where only another form does, whose layer wasn't calculated, the precursor has no rate. A layer is full by our own cut-off on what a further molecule gains, and a missing molecule's site is as it was before the inhibitor came. Further bonds, cross-links and reactions of a molecule's leftover ligands are left out, and only a few sorts of loss were searched. A form that has given off a by-product is assumed not to return, though on a hydroxylated oxide it might, by taking a neighbouring OH's proton.", "the_inhibitor's_fate": {"Mo(110)": {"r²SCAN+rVV10": ["thins or decomposes", "thins or decomposes", "thins or decomposes"], "rev-vdW-DF2": ["thins or decomposes", "thins or decomposes", "thins or decomposes"], "optB88-vdW": ["thins or decomposes", "thins or decomposes", "thins or decomposes"]}, "ZrO₂": {"r²SCAN+rVV10": ["is thinned by heat", "is thinned by heat", "is thinned by heat"], "rev-vdW-DF2": ["is thinned by heat", "is thinned by heat", "thins or decomposes"], "optB88-vdW": ["is thinned by heat", "is thinned by heat", "is thinned by heat"], "HSE06-D3(BJ)": ["stays", "is thinned by heat", "is thinned by heat"], "ωB97M-V": ["stays", "is thinned by heat", "is thinned by heat"]}}, "log10_of_the_precursor's_uptake_on_Mo(110)_over_that_on_ZrO₂": {"without the inhibitor": {"r²SCAN+rVV10": [0.0, 0.0, 0.0], "rev-vdW-DF2": [0.0, 0.0, 0.0], "optB88-vdW": [0.0, 0.0, 0.0], "spread": [0.0, 0.0, 0.0]}}, "at_400_C": {"without the inhibitor": "By r²SCAN+rVV10, on Mo(110) the precursor binds by 6.8 eV and stays, and is assumed to be taken up at every collision, which is an upper limit, as any barrier on its way in is left out. On ZrO₂ the precursor binds by 3.3 eV and stays, and is assumed to be taken up at every collision, which is an upper limit, as any barrier on its way in is left out. On ZrO₂ the face has to rearrange to reach its bound state. Its calculated uptake is within tenfold on the two by all 3 methods. It's over 1 s⁻¹ on both by all 3 methods."}}, "run_times": {"about": "Measured hours of all the calculations that this pair draws on, most of which other records share. A card is a GPU.", "programs": ["dft", "dft", "PET-MAD-S 1.6.0", "simple-dftd3 1.7"], "r²SCAN+rVV10": {"core_hours": 2129.96}, "rev-vdW-DF2": {"core_hours": 342.41}, "optB88-vdW": {"core_hours": 286.63}, "HSE06-D3(BJ)": {"core_hours": 82.12, "card_hours": 0.23}, "ωB97M-V": {"core_hours": 39.69, "card_hours": 0.41}, "searches, and other runs": {"core_hours": 927.87, "card_hours": 0.34}}}